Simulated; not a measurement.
{"formula": "Ti2NiC", "space_group": "Cmcm", "property": "Bader charges", "method": {"name": "r²SCAN, with Bader's analysis of the density", "program": "our DFT code", "known_error": "In our tests on over 100 crystals, our DFT code's and VASP's mean charges of an element differed by 0.01 e in the median, and by about 0.3 e at most, in perchlorates, where our DFT code's match a calculation with all the electrons."}, "notes": ["Sites are numbered by element in the order of the structure's list, and are given only where an element's atoms differ by 0.05 e or more.", "A Bader charge is not an oxidation state: in a salt it's usually smaller, and in an alloy it also counts how the atoms share the space.", "Our own script averages the atoms' charges, and gives any maximum of the density on a bond between two like atoms of a non-metal or metalloid to those atoms.", "Electrons between the atoms, as in an electride, count as an atom's unless the density has a maximum there."], "values": {"mean_charges_e": {"Ti": 1.57, "Ni": -1.17, "C": -1.96}, "charges_of_unlike_sites_e": {"Ti1": 1.42, "Ti2": 1.71}, "mean_basin_volumes_Å3": {"Ti": 9.2, "Ni": 16.6, "C": 13.4}}, "structure": {"cell": {"a": 3.1, "b": 19.746, "c": 3.164}, "sites": [["Ti", "4c", 0, 0.0905, 0.25], ["Ti", "4c", 0, 0.3012, 0.25], ["Ni", "4c", 0, 0.4557, 0.25], ["C", "4c", 0, 0.1947, 0.25]], "relaxed_in": "r²SCAN", "starting_structure": "a calculated one from the Alexandria database"}, "ground_state": {"method": "r²SCAN", "program": "our DFT code", "energy_above_hull_meV_per_atom": 78, "magnetic_order": "none"}, "run_times": {"this_property": ["Our DFT code, r²SCAN single point with Bader charges (8 atoms, 960 k-points): 19 s on 4 vCPUs (AMD EPYC)."]}}